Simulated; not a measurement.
{"formula": "Zr2FeRh", "space_group": "P4/mmm", "property": "optical response and colour of a metal", "method": {"name": "r²SCAN", "program": "dft", "known_error": "In our tests on 21 metals, its reflectance near 633 nm missed the measured one by 4 percentage points in the median, but by 19 to 28 in copper, TiN and AuAl₂, and in an earlier test by 38 in VN."}, "notes": ["The spectrum is that of independent particles, without local fields or spin–orbit coupling. The free electrons' damping isn't calculated, but taken as 0.1 eV. The transitions between bands are smeared by 0.1 eV, and their lifetimes, which would smooth peaks and dips, are left out.", "A reflectance is a flat surface's at normal incidence, and the colour is that of its mirror reflection in daylight. They and ε are means over polarisations. The film is free-standing and has that mean ε, and the sunlight is AM1.5G. The sphere is far smaller than the wavelength, and a value for a range is a mean over photon energy.", "These are the figures of the magnetic order that is given, and can change much with that order. The plasma energy and colour can be far off if the moments are false.", "The lowest plasmon is taken as the first energy at which ε₁ rises through zero with an ε₂ under 2, or under 5 if that zero is sharp. The strongest peak of energy loss can lie far higher. Over 8 eV ε₁ often grazes zero, so the plasmon can be many eV wide, and another zero could have counted. Its energy hasn't been tested against measurement.", "The remaining notes are on the crystal's structure and ground state.", "r²SCAN puts the magnetic metals Cr, Fe and Co too low in energy beside many of their compounds, so one that has been made can seem unstable, most of all where that element is among its competing phases.", "r²SCAN can give a metal moments that are too large, or that the real one lacks, and can choose the wrong order."], "values": {"unscreened_plasma_energy_of_free_electrons_eV": 4.49, "least_unscreened_plasma_energy_over_polarisations_eV": 4.2, "polarisation_of_plasmon_and_onset": "along c", "lowest_plasmon_eV": 12.29, "interband_onset_eV": null, "reflectance_percent": {"450 nm": 51, "550 nm": 54, "633 nm": 61, "650 nm": 61}, "permittivity_at_633_nm": {"ε1": -5.4, "ε2": 24}, "interband_ε2": {"0.5 eV": 51, "0.75 eV": 38, "1 eV": 34, "1.25 eV": 32, "1.5 eV": 32, "2 eV": 22, "3 eV": 13, "5 eV": 12}, "plasmonic_quality_−ε1/ε2_at_633_nm": 0.23, "colour_CIELAB": {"L*": 79, "a*": 3, "b*": 5, "C*": 6}, "sunlight_absorbed_by_an_opaque_piece_percent": 40, "daylight_through_a_10_nm_film_percent": 23, "width_of_hyperbolic_range_eV": 0.0, "absorption_of_a_small_sphere_in_water_um2_per_um3": {"400 to 700 nm": 15, "700 to 1350 nm": 4.3}, "mean_interband_ε2_from_800_to_2500_nm": 35}, "structure": {"cell": {"a": 4.569, "c": 3.278}, "sites": [["Zr", "2e", 0, 0.5, 0.5], ["Fe", "1a", 0, 0, 0], ["Rh", "1c", 0.5, 0.5, 0]], "relaxed_in": "r²SCAN", "starting_structure": "a calculated one from the Alexandria database"}, "ground_state": {"method": "r²SCAN", "program": "dft", "energy_above_hull_meV_per_atom": 69, "magnetic_order": "antiferromagnetic"}, "notes_on_the_results": {"notes": ["The free electrons' plasma energy is 4.49 eV (4.2 across c and 5.0 along c). The plasmon is given for light polarised along c, where the crystal conducts best. That polarisation's ε₁ first rises through zero at 2.45 eV, but with an ε₂ of 16 that is too damped to count as a plasmon. The lowest zero that is sharp, or has little loss, is the plasmon at 12.29 eV.", "For light polarised along c, the ε₂ of the transitions between bands is already over 1 at 0.3 eV, the lowest energy that is looked at, so no onset is given. A clear window, in which it stays under 1 just above the plasmon, is looked for only where the plasmon lies under 5 eV.", "At 633 nm, depending on the polarisation, it reflects 62% across c and 57% along c, a contrast of 5 points.", "The absorption of a small sphere of it in water has no strong, clear peak between 0.5 and 5 eV, but rises to 43 μm² per μm³ by 5 eV. The sphere's plasmon needs ε₁ near −3.5 and a small ε₂.", "From 0.96 eV to 1.61 eV, ε₁ is negative for one polarisation and positive for another, and that is the widest of several such stretches. But to count as hyperbolic it has to be larger in size than ε₂ in both, and no such range is 0.05 eV wide. Within that stretch it comes nearest at 1.32 eV, where ε is 8.3 + 34i across c and −11 + 30i along c."]}, "run_times": {"this_property": ["r²SCAN single point with independent-particle optics (8 atoms, 648 k-points, 324-point k-mesh for the optics, 141 bands, k·p interpolation between the k-points, spin-polarised): 4.4 min on 4 vCPUs (Intel Xeon)."]}}